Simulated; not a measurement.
{"formula": "Ag2MnF6", "space_group": "P-3", "property": "effective masses", "method": {"name": "r²SCAN+U without spin–orbit coupling or phonons, as the bare bands' conductivity masses, averaged over each edge's carriers at 300 K", "program": "The DFT code and BoltzTraP2 26.3.1"}, "notes": ["A carrier's mass is the harmonic mean over directions.", "The distance to the next band is the least at one k-point, among the states within 0.1 eV of the edge.", "The masses are averaged over magnetic domains.", "A density-of-states mass is that of one band with both spins which would hold as many carriers.", "The moments are held in their order, which a real crystal may have lost at 300 K. Another order, even of nearly the same energy, can halve or double a heavy mass.", "These masses can depend strongly on the U, and with the same U two codes differed by a quarter in one of our tests. Real carriers in such a crystal may hop as small polarons, which are left out.", "Coordinates of k are in the reciprocal axes of the conventional cell.", "The remaining notes are on the crystal's structure and ground state.", "In our tests on five chlorides and bromides, the gap in r²SCAN with a U was up to 1.5 eV too narrow. We have tested no fluoride, whose gap may be several eV too narrow.", "r²SCAN+U can choose the wrong magnetic order, or give one to a crystal that really has none."], "caution": "Some of these results are doubtful; see the notes after them.", "values": {"electron_mass_mₑ": 1.8, "electron_masses_by_direction_mₑ": {"in the ab plane": 1.8, "along c": 1.9}, "electron_density_of_states_mass_mₑ": 2.4, "effective_density_of_conduction_states_at_300_K_per_cm3": 9.1e+19, "conduction_bottom_at": "L", "distance_to_the_next_conduction_band_of_its_spin_eV": 0.15, "distance_to_the_conduction_bottom_of_the_other_spin_eV": 1.21, "hole_mass_mₑ": 12, "hole_masses_by_direction_mₑ": {"in the ab plane": 12, "along c": 12}, "hole_density_of_states_mass_mₑ": 11, "effective_density_of_valence_states_at_300_K_per_cm3": 8.8e+20, "valence_top_at": "near k = (0.32, 0.33, 0.24)", "distance_to_the_next_valence_band_of_its_spin_eV": 0.01, "distance_to_the_valence_top_of_the_other_spin_eV": 0.04}, "structure": {"cell": {"a": 5.402, "c": 4.648}, "sites": [["Ag", "2d", "1/3", "2/3", 0.3966], ["Mn", "1a", 0, 0, 0], ["F", "6g", 0.0691, 0.306, 0.7771]], "relaxed_in": "r²SCAN+U (U = 1.7 eV on Mn)", "starting_structure": "a calculated one, made by putting other elements into a structure from the Materials Project or the Crystallography Open Database and relaxing it with the learned potential PET-OMat"}, "ground_state": {"method": "r²SCAN+U", "program": "dft", "energy_above_hull_meV_per_atom": 0, "magnetic_order": "ferromagnetic", "kind_of_order_is_decided_in_this_method": false}, "notes_on_the_results": {"notes": ["The gap of these bands, 1.62 eV, is well under HSE06's, 2.90, but HSE06 can overstate the gaps of such compounds, so either may be the nearer.", "The remaining notes are on the crystal's structure and ground state.", "The crystal's relaxation began in space group C2/m with 9 atoms in the primitive cell, and didn't keep that symmetry, though it ended within 0.03 Å of some that it had lacked."], "on_the_method": {"known_error": "We have no test on magnets or on bands as narrow as its holes', whose masses depend strongly on the functional and the U, and whose real carriers often hop as small polarons."}}, "run_times": {"this_property": ["r²SCAN+U single point with band energies, 6 runs (9 atoms, 336 k-points, spin-polarised): from 12 s (bands at 1 k-point) to 21 s (bands at 320 k-points) on 16 vCPUs (AMD EPYC), summing to 1.8 min.", "BoltzTraP2, band interpolation and Boltzmann transport (9 atoms, 12 bands, 791 irreducible k-points): 30 s on 4 vCPUs (AMD EPYC).", "Together these used 31 vCPU-minutes."]}}